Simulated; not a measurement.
{"material": "amorphous Zr₆₉W₂₁Ta₁₀ oxide", "family": "optical oxide films and glasses", "design": {"base": "Zr", "second": "Ta", "second_percent": 10, "third": "W", "third_percent": 21, "fourth": null, "fourth_percent": 0}, "nominal_atomic_percent": {"O": 69.33, "Ta": 3.07, "W": 6.44, "Zr": 21.17}, "method": "The learned potential PET-MAD-S 1.6 cooled 6 melts of about 100 atoms (starting temperature 3400 to 4100 K) at 75 to 90 K/ps, with its pressure corrected to DFT's, to 45% of their starting temperature, and then to 300 K in a few ps. r²SCAN+rVV10 then relaxed each glass's atoms and volume at 0 K. Springs kept the hot anions from pairing. So fast a quench leaves more disorder than a real glass has, and the composition may really crystallise or unmix. VASP then calculated the cells in r²SCAN+rVV10 at one k-point, without spin. A cell counts as relaxed if no force is over 0.15 eV/Å. A learned potential proposes how the ions follow a strain or a field, and directions in which it slides are pinned. That can leave one cell's modulus a fifth too high. The moduli are Voigt's averages, an upper bound. Neighbours are counted within 1.32 times the cation's usual distance to its three nearest anions, and their means are over the cations. The mean bond length averages each kind of bond's median. The formation energy is from the elements' crystals and molecules, whose runs had their own cutoff and k-meshes, with no correction. The electrons' responses are plain r²SCAN's. The spectrum is of independent electrons on a finer mesh, with the empty bands raised by HSE06's shift. Tauc's line is fitted where α is 30,000 to 200,000 per cm, and no gap is given where it ends well below the cells' lowest transitions. The index is at 633 nm, from ε∞ in a finite field, with that spectrum's dispersion.", "check_against_measurements": {"summary": "Against measurements on dense films and bulk glasses of oxides and oxynitrides, this method's mean error, and its root-mean-square error in a change, were: density 1% low and 5% (45 cases); Young's modulus 18% low and 21% (29 cases); index 1% high and 3% (34 cases); dielectric constant κ 3% low and 37% (76 cases); Tauc gap 13% low and 23% (31 cases, and 1 with no value). Over amorphous materials of all sorts, they were 1% high and 2% for 50 bond lengths, and 1% high and 13% for 53 coordination numbers. No formation energy or thermal conductivity was compared.", "properties": {"density": {"bar": "met", "least_change_taken_as_resolved": "12%"}, "Young's modulus": {"bar": "missed, with an error in a change of 21% (23% among films), against a bar of 11% and 64% for predicting no change", "least_change_taken_as_resolved": "26%"}, "refractive index": {"bar": "missed, with an error in a change of 4.1% among films, against a bar of 3.5% and 19% for predicting no change", "least_change_taken_as_resolved": "7%"}, "dielectric constant κ": {"bar": "missed, with an error in a change of 37% (45% among films), against a bar of 15% and 90% for predicting no change", "least_change_taken_as_resolved": "57%"}, "Tauc gap": {"bar": "missed, with an error in a change of 23%, against a bar of 9% and 39% for predicting no change", "least_change_taken_as_resolved": "26%"}, "mean bond length": {"bar": "missed, with an error in a change of 2.7% among films, against a bar of 2% and 22% for predicting no change", "least_change_taken_as_resolved": "4%"}, "mean coordination number": {"bar": "missed, with an error in a change of 13% (15% among films), against a bar of 10% and 69% for predicting no change", "least_change_taken_as_resolved": "17%"}}}, "known_limit": "In the comparison with measurements, five of nine films with much La or Zr had a calculated κ of 1.6 to 1.8 times the measured one, though two of LaLuO₃ had a third too little. So a rise in κ that comes from adding either may not be real.", "density_g_per_cm3": {"mean": 6.05, "standard_error": 0.045, "cells": 6}, "youngs_modulus_gpa": {"mean": 102.198, "standard_error": 6.453, "cells": 6}, "refractive_index": {"mean": 2.16, "standard_error": 0.007, "cells": 4}, "static_dielectric_constant": {"mean": 22.598, "standard_error": 1.369, "cells": 4}, "tauc_gap_ev": {"mean": 4.126, "standard_error": 0.126, "cells": 4}, "mean_coordination": {"mean": 6.152, "standard_error": 0.031, "cells": 6}, "mean_bond_length_angstrom": {"mean": 2.069, "standard_error": 0.005, "cells": 6}, "formation_energy_ev_per_atom": {"mean": -3.223, "standard_error": 0.01, "cells": 6}, "reuss_lower_bound_on_youngs_modulus_gpa": 92.551, "neighbours": {"O": {"Ta": {"number": 0.255, "median_distance_angstrom": 1.981}, "W": {"number": 0.483, "median_distance_angstrom": 1.84}, "Zr": {"number": 1.983, "median_distance_angstrom": 2.136}}, "Ta": {"O": {"number": 5.889, "median_distance_angstrom": 1.981}}, "W": {"O": {"number": 5.154, "median_distance_angstrom": 1.84}}, "Zr": {"O": {"number": 6.496, "median_distance_angstrom": 2.136}}}, "spectrum": {"note": "Near and below the gap it includes the defect states that so fast a quench leaves.", "photon_energy_ev": [3.1, 3.6, 4.1, 4.6, 5.1, 5.6, 6.1, 6.6, 7.1], "epsilon_2": [0.0, 0.0, 0.023, 0.374, 1.249, 2.496, 3.707, 4.721, 5.369]}, "notes_on_the_results": {"remarks": ["HSE06's highest filled and lowest empty levels at Γ, which may be a defect's, lie 4.12, 3.93, 4.22, 4.27 eV apart in the cells. It puts the six levels on each side of the gap 1.05 eV further apart, on average, than r²SCAN does.", "Tauc's line is fitted to the cells' mean r²SCAN spectrum of independent electrons, raised by that much, where α is 30,000 to 200,000 cm⁻¹. α first reaches 10,000 cm⁻¹ at 4.40 eV and 100,000 cm⁻¹ at 5.05 eV.", "The cells' own indices are 2.156, 2.148, 2.156, 2.180, and those cells' mean density is 6.075 g/cm³."]}, "run_times": ["melt and quench on the learned potential PET-MAD-S 1.6 (with VASP's single points, to correct its pressure), 6 runs (98 to 101 atoms): 4,093 to 5,142 s each on 4 vCPUs (Intel Xeon).", "r²SCAN+rVV10 relaxation in VASP, 6 runs (98 to 101 atoms): 367 to 2,716 s each on 16 vCPUs (AMD EPYC, Intel Xeon).", "r²SCAN response to a field in VASP, 4 runs (98 to 101 atoms): 2,318 to 3,591 s each on 16 vCPUs (AMD EPYC).", "r²SCAN+rVV10 force constants in VASP, 4 runs (98 to 101 atoms): 529 to 692 s each on 16 vCPUs (AMD EPYC, Intel Xeon).", "r²SCAN+rVV10 elastic constants in VASP, 6 runs (98 to 101 atoms): 1,073 to 1,314 s each on 16 vCPUs (AMD EPYC).", "HSE06 levels in VASP, 4 runs (98 to 101 atoms): 176 to 303 s each on 16 vCPUs (AMD EPYC, Intel Xeon).", "r²SCAN optical spectrum in VASP, 4 runs (98 to 101 atoms): 835 to 2,185 s each on 16 vCPUs (AMD EPYC, Intel Xeon)."]}